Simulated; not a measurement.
{"formula": "Ni3FeS4", "space_group": "P-43m", "property": "relaxed structure and formation energy", "method": {"name": "r²SCAN", "program": "dft", "known_error": "On magnetic metals in our tests, it missed measured formation enthalpies by 0.08 eV per atom and volumes by 2% on average. Its competing phases and elements may have used any of our builds. Put on one zero, their energies agreed within 0.13 meV per atom in nine of ten, but about one magnetic run in fifty ended in another state."}, "notes": ["A learned potential took the relaxation's first steps, and DFT finished it. No distortion of lower symmetry was looked for, except any that an order of spins or orbitals brings, so the crystal may be unstable against one.", "The hull is built from a list of measured and predicted phases of these elements, in the same method. Most of those were relaxed by a learned potential and then loosely by DFT, which in a few left the potential's cell as it was.", "In our tests the cohesive energies of 22 transition metals missed by 0.4 eV per atom on average, and a compound carries its elements' errors in proportion.", "The states at the Fermi level are averaged over about 0.1 eV.", "Our list of phases has no other structure of this formula, so none was compared.", "Without a U, r²SCAN can turn an insulating sulfide or selenide with moments into a metal, as r²SCAN did GaV₄S₈ in our tests, though most such metals had no gap in HSE06 either.", "r²SCAN can give a metal moments that are too large, or that the real one lacks, and can choose the wrong order."], "values": {"formation_energy_eV_per_atom": -0.459, "energy_above_hull_meV_per_atom": 43, "cohesive_energy_eV_per_atom": 4.26, "band_gap_eV": 0.0, "states_at_fermi_level_per_eV_per_atom": 0.5, "unenhanced_sommerfeld_coefficient_mJ_per_K2_per_mol_of_atoms": 1.18, "density_g_per_cm3": 4.39, "volume_Å3_per_atom": 17.05, "magnetic_order": "ferrimagnetic", "kind_of_order_is_decided_in_this_method": true, "net_moment_μB_per_formula_unit": 0.14, "dimensions_of_bonding": 3, "is_polar": false, "nearest_neighbours_Å": {"Fe–S": 2.18, "Ni–S": 2.21}, "neighbours": {"Ni": "4 S at 2.21 Å and 2 Fe at 2.57 Å [NiS₄ tetrahedron]", "Fe": "4 S at 2.18 Å and 6 Ni at 2.57 Å [FeS₄ tetrahedron]", "S": "1 Fe at 2.18 Å and 3 Ni at 2.21 Å"}, "shortest_distances_of_other_pairs_Å": {"Ni–Ni": 3.64}, "lowest_mixture_of_other_formulas": [{"formula": "NiS", "space_group": "P6_3/mmc", "share_of_atoms": 0.75, "formation_energy_eV_per_atom": -0.486}, {"formula": "FeS", "space_group": "P4/nmm", "share_of_atoms": 0.25, "formation_energy_eV_per_atom": -0.55, "structure_is_from": "the Materials Project"}], "energy_above_that_mixture_meV_per_atom": 43}, "structure": {"cell": {"a": 5.147}, "sites": [["Ni", "3c", 0, 0.5, 0.5], ["Fe", "1b", 0.5, 0.5, 0.5], ["S", "4e", 0.2554, 0.2554, 0.2554]], "relaxed_in": "r²SCAN", "before_relaxation": {"source": "a calculated one from the Open Quantum Materials Database", "space_group": "P-43m", "cell": {"a": 5.142}, "sites": [["Ni", "3c", 0, 0.5, 0.5], ["Fe", "1b", 0.5, 0.5, 0.5], ["S", "4e", 0.257, 0.257, 0.257]]}}, "notes_on_the_results": {"notes": ["Through its 4 S, Ni shares edges with 2 Fe, and corners with 8 Ni (Ni–S–Ni 111°). Through its 4 S, Fe shares edges with 6 Ni.", "The formation energy is relative to ferromagnetic fcc Ni, ferromagnetic bcc Fe and orthorhombic S₈.", "The relaxed crystal is itself among the listed phases, one from OQMD."]}, "run_times": {"relaxation_and_ground_state": ["The learned potential PET-OMat, first guess at the structure, which DFT may not use (8 atoms): 15 s on 4 vCPUs (Intel Xeon).", "r²SCAN single point, 2 runs (8 atoms, spin-polarised): 24 s (5×5×5 k-mesh) and 75 s (256 k-points, light settings) on 4 vCPUs (AMD EPYC).", "r²SCAN relaxation (8 atoms, 500 k-points, spin-polarised, 5 steps): 16 s on 4 vCPUs (AMD EPYC 9R45).", "r²SCAN single point, 17 runs (light settings): from 5 s (8 atoms, 256 k-points) to 23 s (8 atoms, 5×5×5 k-mesh, spin-polarised) on 4 vCPUs (AMD EPYC), summing to 3.6 min.", "r²SCAN single point, 6 runs (16 atoms, spin-polarised): from 8 s (128 k-points, light settings) to 31 s (432 k-points) on 16 vCPUs (AMD EPYC), summing to 81 s.", "r²SCAN single point, 2 runs (8 atoms, spin-polarised): 16 s (864 k-points) and 18 s (686 k-points) on 4 vCPUs (AMD EPYC).", "r²SCAN relaxation (16 atoms, 150 k-points, spin-polarised, 6 steps): 21 s on 16 vCPUs (AMD EPYC).", "r²SCAN single point with band energies, 3 runs (8 atoms, 864 k-points, spin-polarised): from 16 s (bands at 12 k-points) to 26 s (bands at 78 k-points) on 4 vCPUs, summing to 61 s.", "Together these used 56 vCPU-minutes."]}}